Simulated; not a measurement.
{"formula": "NiCl2·4H2O", "space_group": "P2_1/c", "property": "Bader charges", "method": {"name": "r²SCAN+U+rVV10 (U = 2.4 eV on Ni), with Bader's analysis of the density", "program": "our DFT code", "known_error": "In our tests on over 100 crystals, our DFT code's and VASP's mean charges of an element differed by 0.01 e in the median, and by about 0.3 e at most, in perchlorates, where our DFT code's match a calculation with all the electrons."}, "notes": ["A Bader charge is not an oxidation state: in a salt it's usually smaller, and in an alloy it also counts how the atoms share the space.", "Our own script averages the atoms' charges, and gives any maximum of the density on a bond between two like atoms of a non-metal or metalloid to those atoms.", "The remaining notes are on the crystal's structure and ground state.", "In our tests on oxides of divalent Mn or Ni, the gap in r²SCAN with a U was mostly too narrow, by up to 1.8 eV.", "r²SCAN+U+rVV10 can choose the wrong magnetic order, or give one to a crystal that really has none."], "structure": {"cell": {"a": 5.888, "b": 9.086, "c": 11.396, "beta": 110.08}, "sites": [["Ni", "4e", 0.249, 0.1683, 0.2397], ["O", "4e", 0.0301, 0.6176, 0.1939], ["O", "4e", 0.1688, 0.5233, 0.6395], ["O", "4e", 0.4834, 0.0354, 0.3712], ["O", "4e", 0.4878, 0.7274, 0.3331], ["H", "4e", 0.0056, 0.1576, 0.3907], ["H", "4e", -0.0064, 0.0613, 0.9011], ["H", "4e", 0.0382, 0.5111, 0.1811], ["H", "4e", 0.2821, 0.5715, 0.6065], ["H", "4e", 0.3254, 0.688, 0.288], ["H", "4e", 0.3759, 0.5668, 0.0598], ["H", "4e", 0.4721, 0.1947, 0.0799], ["H", "4e", 0.5037, 0.0696, 0.6447], ["Cl", "4e", 0.0285, 0.6929, 0.9287], ["Cl", "4e", 0.3528, 0.1339, 0.8863]], "relaxed_in": "r²SCAN+U+rVV10 (U = 2.4 eV on Ni)", "starting_structure": "a calculated one from the Materials Project"}, "values": {"mean_charges_e": {"Ni": 1.36, "O": -1.24, "H": 0.63, "Cl": -0.71}, "mean_basin_volumes_Å3": {"Ni": 9.3, "O": 15.4, "H": 1.9, "Cl": 28.5}}, "ground_state": {"method": "r²SCAN+U+rVV10", "program": "our DFT code", "energy_above_hull_meV_per_atom": 0, "magnetic_order": "antiferromagnetic"}, "run_times": {"this_property": ["Our DFT code, r²SCAN+U+rVV10 single point with Bader charges (60 atoms, 72 k-points, spin-polarised): 4.3 min on 16 vCPUs (Intel Xeon)."]}}